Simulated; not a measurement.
{"formula": "C5H5N6NaO", "space_group": "P2_1/c", "property": "relaxed structure and formation energy", "method": {"name": "r²SCAN+rVV10", "program": "dft", "known_error": "On molecular and organic crystals with hydrogen in our tests, none with a Hubbard U, it put 14 formation energies 0.1 eV per atom below their measured enthalpies, and made volumes 5% too small, on average. Its competing phases and elements may have used any of our builds. Put on one zero, their energies agreed within 0.13 meV per atom in nine of ten, but about one magnetic run in fifty ended in another state."}, "notes": ["The hull is built from a list of measured and predicted phases of these elements, in the same method. Most of those were relaxed by a learned potential and then loosely by DFT, which in a few left the potential's cell as it was.", "The formation energy leaves out zero-point energy, which matters with so much hydrogen.", "An organic compound can lie far above the hull and still keep, since its bonds change only over high barriers.", "The groups are judged by their atoms' distances, and leave out bonds to metals.", "A label such as C1 counts that element's sites, in the structure's order.", "The formation energy is relative to bcc Na, graphite, O₂ molecules, N₂ molecules and H₂ molecules.", "Our list of phases has no other structure of this formula, so none was compared.", "The gap in r²SCAN+rVV10 is typically 20 to 30% too narrow, by our tests."], "values": {"formation_energy_eV_per_atom": -0.188, "energy_above_hull_meV_per_atom": 229, "cohesive_energy_eV_per_atom": 4.8, "band_gap_eV": 3.71, "gap_is_direct": true, "least_direct_gap_eV": 3.71, "density_g_per_cm3": 1.74, "volume_Å3_per_atom": 10.0, "magnetic_order": "none", "covalent_groups_of_non_metals_per_formula_unit": {"C5H3N6": 1, "H2O": 1}, "dimensions_of_bonding": 1, "is_polar": false, "nearest_neighbours_Å": {"O–H": 0.98, "C–H": 1.08, "N–N": 1.32, "C–N": 1.33, "Na–O": 2.36}, "neighbours": {"Na": "1 O at 2.36 Å and 5 N (2 at 2.42, 2 at 2.45 and 1 at 3.04 Å) [3 more N at 3.55 to 3.64 Å]", "C1 and C2": "1 H at 1.08 to 1.09 Å, 1 N at 1.33 Å and 1 C at 1.38 to 1.39 Å (N–C–C 122°)", "C3": "1 H at 1.08 Å and 2 C at 1.38 and 1.39 Å (C–C–C 117°)", "C4 and C5": "2 N at 1.33 to 1.34 Å and 1 C at 1.46 Å", "O": "2 H at 0.98 Å (107° apart) and 1 Na at 2.36 Å", "N1 and N4": "2 C at 1.33 to 1.34 Å (116° apart) and 1 Na at 2.45 Å", "N2": "1 N at 1.33 Å, 1 C at 1.34 Å (N–N–C 105°) and 2 Na at 2.42 and 3.04 Å", "N3 and N6": "2 N at 1.32 to 1.33 Å (109 to 110° apart)", "N5": "1 N at 1.33 Å, 1 C at 1.34 Å (N–N–C 105°) and 1 Na at 2.42 Å", "H1 and H3": "1 O at 0.98 Å, facing 1 N at 1.98 to 2.00 Å (O–H···N 174 to 175°)", "H2, H4 and H5": "1 C at 1.08 to 1.09 Å"}, "shortest_distances_of_other_pairs_Å": {"Na–C": 3.14, "Na–Na": 3.85}, "lowest_mixture_of_other_formulas": [{"formula": "C3H6N6", "space_group": "P2_1/c", "share_of_atoms": 0.694, "formation_energy_eV_per_atom": -0.23}, {"formula": "NaCON", "space_group": "R-3c", "share_of_atoms": 0.222, "formation_energy_eV_per_atom": -1.156, "structure_is_from": "our own calculations"}, {"formula": "C", "share_of_atoms": 0.083}], "energy_above_that_mixture_meV_per_atom": 229}, "measured": ["Measured at 100 K: a = 6.252 Å, b = 9.611 Å, c = 12.864 Å and β = 103.82° (Dalton transactions, 2007; COD 7005276). The relaxed volume is 4.1% smaller. In the measured cell, the relaxed fractional coordinates put every atom but H within 0.07 Å of its measured place, and every H within 0.25 Å. A measured place of H is often rough, above all where it was found with X-rays, which hardly see H and put it too near the atom that it is bonded to.", "Measured: volume 10.43 Å³/atom (100 K, diffraction)."], "structure": {"cell": {"a": 6.19, "b": 9.56, "c": 12.525, "beta": 103.75}, "sites": [["Na", "4e", 0.0731, 0.0464, 0.3634], ["C", "4e", 0.2126, 0.6611, 0.59], ["C", "4e", 0.3968, 0.1585, 0.8794], ["C", "4e", 0.4065, 0.5836, 0.604], ["C", "4e", 0.4125, 0.6376, 0.1117], ["C", "4e", 0.4159, 0.015, 0.6183], ["O", "4e", 0.0527, 0.6109, 0.3226], ["N", "4e", 0.2134, 0.6997, 0.095], ["N", "4e", 0.2345, 0.0945, 0.6096], ["N", "4e", 0.3105, 0.2252, 0.6216], ["N", "4e", 0.392, 0.202, 0.3768], ["N", "4e", 0.4, 0.5933, 0.8653], ["N", "4e", 0.471, 0.7244, 0.8634], ["H", "4e", 0.0616, 0.1655, 0.1544], ["H", "4e", 0.052, 0.6097, 0.5754], ["H", "4e", 0.1896, 0.6656, 0.3409], ["H", "4e", 0.2386, 0.1045, 0.8674], ["H", "4e", 0.4044, 0.0295, 0.1025]], "relaxed_in": "r²SCAN+rVV10", "before_relaxation": {"source": "a measured one from the Crystallography Open Database", "space_group": "P2_1/c", "cell": {"a": 6.252, "b": 9.611, "c": 12.864, "beta": 103.82}, "sites": [["Na", "4e", 0.0699, 0.0431, 0.3619], ["C", "4e", 0.2193, 0.6645, 0.594], ["C", "4e", 0.3954, 0.1619, 0.8806], ["C", "4e", 0.4103, 0.5872, 0.6056], ["C", "4e", 0.4159, 0.6355, 0.1122], ["C", "4e", 0.4191, 0.0174, 0.6186], ["O", "4e", 0.0491, 0.6089, 0.3203], ["N", "4e", 0.2182, 0.697, 0.0988], ["N", "4e", 0.2396, 0.0955, 0.612], ["N", "4e", 0.315, 0.2269, 0.6232], ["N", "4e", 0.3907, 0.1994, 0.3787], ["N", "4e", 0.3982, 0.5943, 0.8671], ["N", "4e", 0.4692, 0.7264, 0.8642], ["H", "4e", 0.038, 0.151, 0.163], ["H", "4e", 0.0826, 0.6166, 0.5821], ["H", "4e", 0.157, 0.654, 0.336], ["H", "4e", 0.2607, 0.1125, 0.8721], ["H", "4e", 0.4082, 0.0116, 0.1041]]}}, "notes_on_the_results": {"notes": ["DFT reaches this structure both by itself and after a learned potential has taken the relaxation's first steps. No distortion of lower symmetry was looked for, except any that an order of spins or orbitals brings, so the crystal may be unstable against one.", "Through its 1 O and 5 N, Na shares an edge with 1 Na. That count leaves out C.", "The strongest bonds, judged by their lengths, form chains, and the shortest contact between those is N–H at 1.98 Å. Between atoms other than H it is O–N at 2.96 Å.", "No moments survive from a start with parallel spins.", "The band gap is direct, at the zone-boundary point k = (0.5, 0, 0). Here k is in the reciprocal axes of the conventional cell."]}, "run_times": {"relaxation_and_ground_state": ["The learned potential PET-MAD, first guess at the structure, which DFT may not use (72 atoms): 35 s on 4 vCPUs (AMD EPYC).", "r²SCAN+rVV10 single point, 2 runs (72 atoms, 16 k-points, spin-polarised): 20 s each on 16 vCPUs (AMD EPYC).", "r²SCAN+rVV10 relaxation, 4 runs (72 atoms): from 22 s (12 k-points, 6 steps) to 51 s (16 k-points, 15 steps) on 16 vCPUs (AMD EPYC), summing to 2.1 min.", "r²SCAN+rVV10 single point with band energies, 2 runs (72 atoms, 16 k-points): 16 s (bands at 17 k-points) and 32 s (bands at 58 k-points) on 16 vCPUs (AMD EPYC).", "Together these used 60 vCPU-minutes."]}}